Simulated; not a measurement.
{"formula": "Sb(SO4)(OH)·H2O", "space_group": "P2_1/c", "property": "electric field gradients and quadrupole couplings", "method": {"name": "r²SCAN+rVV10", "program": "dft", "known_error": "In our tests on 74 crystals, 83 quadrupole couplings of various elements lay typically 10% from the measured ones, and within 25% four times in five, though small ones can be far off."}, "notes": ["The gradients are for atoms at rest. Vzz is the tensor's principal value of largest size. A coupling is the size of eQVzz/h, for the isotope's tabulated quadrupole moment Q (Stone, IAEA, INDC(NDS)-0833, 2021). A site's number counts its element's sites in the structure's order.", "Spin–orbit coupling is left out, which can move the gradients at and beside Sb. In our tests it moved some heavy elements' by next to nothing, and Bi's in Bi₂Se₃ by over half.", "Our tests had no ²H. Where water or a CH₃, NH₃ or NH₄ group turns, a measured coupling is an average, and can be far smaller.", "The remaining notes are on the crystal's structure and ground state.", "In a crystal of molecules, the gap in r²SCAN+rVV10 was typically 35 to 45% narrower than by G₀W₀ in our tests."], "structure": {"cell": {"a": 6.023, "b": 13.076, "c": 6.737, "beta": 118.91}, "sites": [["Sb", "4e", 0.0571, 0.1146, 0.4001], ["H", "4e", 0.2188, 0.5763, 0.8681], ["H", "4e", 0.2493, 0.1364, 0.0685], ["H", "4e", 0.3066, 0.025, 0.172], ["S", "4e", 0.406, 0.6605, 0.5766], ["O", "4e", 0.1115, 0.5405, 0.9188], ["O", "4e", 0.1985, 0.085, 0.1453], ["O", "4e", 0.2219, 0.7427, 0.5207], ["O", "4e", 0.2991, 0.5853, 0.376], ["O", "4e", 0.3465, 0.1949, 0.8885], ["O", "4e", 0.4405, 0.5997, 0.7763]], "relaxed_in": "r²SCAN+rVV10", "starting_structure": "a calculated one from the Materials Project"}, "values": {"sites": {"Sb": {"Vzz_1e21_V_per_m2": -30.3, "asymmetry": 0.1, "Vzz_axis": "at 33° to its shortest bond (to O)", "isotope": "121Sb", "quadrupole_coupling_size_MHz": 397, "highest_NQR_line_MHz": 119}, "H1": {"Vzz_1e21_V_per_m2": 3.34, "asymmetry": 0.11, "isotope": "2H", "quadrupole_coupling_size_MHz": 0.231, "highest_NQR_line_MHz": 0.179}, "H2": {"Vzz_1e21_V_per_m2": 3.36, "asymmetry": 0.15, "isotope": "2H", "quadrupole_coupling_size_MHz": 0.232, "highest_NQR_line_MHz": 0.183}, "H3": {"Vzz_1e21_V_per_m2": 3.51, "asymmetry": 0.15, "isotope": "2H", "quadrupole_coupling_size_MHz": 0.242, "highest_NQR_line_MHz": 0.19}, "S": {"Vzz_1e21_V_per_m2": 3.68, "asymmetry": 0.53, "isotope": "33S", "quadrupole_coupling_size_MHz": 6.17, "highest_NQR_line_MHz": 3.23}, "O1": {"Vzz_1e21_V_per_m2": -12.2, "asymmetry": 0.54, "isotope": "17O", "quadrupole_coupling_size_MHz": 7.57, "highest_NQR_line_MHz": 2.16}, "O2": {"Vzz_1e21_V_per_m2": -14.5, "asymmetry": 0.53, "isotope": "17O", "quadrupole_coupling_size_MHz": 8.97, "highest_NQR_line_MHz": 2.56}, "O3": {"Vzz_1e21_V_per_m2": 13.2, "asymmetry": 0.13, "isotope": "17O", "quadrupole_coupling_size_MHz": 8.17, "highest_NQR_line_MHz": 2.44}, "O4": {"Vzz_1e21_V_per_m2": 13.9, "asymmetry": 0.49, "isotope": "17O", "quadrupole_coupling_size_MHz": 8.62, "highest_NQR_line_MHz": 2.48}, "O5": {"Vzz_1e21_V_per_m2": 13.0, "asymmetry": 0.17, "isotope": "17O", "quadrupole_coupling_size_MHz": 8.04, "highest_NQR_line_MHz": 2.4}, "O6": {"Vzz_1e21_V_per_m2": 13.3, "asymmetry": 0.1, "isotope": "17O", "quadrupole_coupling_size_MHz": 8.23, "highest_NQR_line_MHz": 2.46}}}, "ground_state": {"method": "r²SCAN+rVV10", "program": "dft", "energy_above_hull_meV_per_atom": 0, "magnetic_order": "none"}, "notes_on_the_results": {"notes": ["Among the atoms of Sb, Vzz lies along 2 different directions.", "By Löwdin's projections, Sb's p orbital along the axis of Vzz holds 0.68 electrons, and the two across it 0.47 each on average. These counts move charge from anions to cations, so they compare only between sites with like neighbours, and to about 0.03 electron. In our tests such counts followed large changes of a gradient, but not always those of about 10%."]}, "run_times": {"this_property": ["r²SCAN+rVV10 single point with electric field gradients (44 atoms, 108 k-points): 33 s on 16 vCPUs (Intel Xeon).", "r²SCAN+rVV10 single point (44 atoms, 108 k-points): 46 s on 16 vCPUs (Intel Xeon).", "Together these used 21 vCPU-minutes."]}}